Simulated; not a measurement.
{"formula": "LaMoO4Br", "space_group": "Pc", "property": "refractive index and optical absorption", "method": {"name": "r²SCAN by independent particles, moved to HSE06's gap, without excitons, local fields, phonons or spin–orbit coupling", "program": "dft", "known_error": "In our tests on 54 crystals with direct gaps over 1.2 eV, it missed the refractive index measured below the gap by 3% on average, while Abbe numbers were about a quarter too high, and absorption near the edge was often only half the measured."}, "notes": ["r²SCAN misplaces the f levels of La, so the transitions from or to them are unreliable.", "The onsets share the error of HSE06's gap. In our tests on 25 oxides of early transition metals to which it gave 2 to 4 eV, HSE06 missed the measured gap, mostly an edge of absorption, by 0.4 eV on average, and was usually too wide.", "The remaining notes are on the crystal's structure and ground state.", "The gap in r²SCAN is typically 20 to 30% too narrow, by our tests."], "caution": "Some of these results are doubtful; see the notes after them.", "structure": {"cell": {"a": 9.854, "b": 5.863, "c": 8.11, "beta": 90.06}, "sites": [["La", "2a", 0, 0.0457, 0], ["La", "2a", 0.4366, 0.4533, 0.2489], ["Mo", "2a", 0.5788, 0.0029, 0.0353], ["Mo", "2a", 0.8578, 0.4933, 0.7851], ["O", "2a", 0.4915, 0.2673, 0.52], ["O", "2a", 0.4952, 0.261, 0.9701], ["O", "2a", 0.5677, 0.0612, 0.2484], ["O", "2a", 0.6839, 0.491, 0.7425], ["O", "2a", 0.7527, 0.0147, 0.4951], ["O", "2a", 0.8683, 0.4372, 0.9985], ["O", "2a", 0.9411, 0.2327, 0.2703], ["O", "2a", 0.9456, 0.239, 0.7211], ["Br", "2a", 0.1903, 0.4985, 0.9974], ["Br", "2a", 0.2462, 0.0009, 0.2475]], "relaxed_in": "r²SCAN", "starting_structure": "a calculated one from the Materials Project"}, "values": {"refractive_index_at_long_wavelengths": 2.14, "electronic_permittivity": 4.59, "refractive_index_at_589_nm": 2.21, "refractive_index_at_589_nm_by_polarisation": {"along c": 2.17, "along b": 2.21, "along a": 2.24}, "birefringence_at_long_wavelengths": 0.059, "birefringence_at_589_nm": 0.068, "abbe_number": 23, "onset_of_direct_absorption_at_1_per_μm_eV": 3.74, "onset_above_band_gap_eV": 0.63, "onset_of_direct_absorption_at_10_per_μm_eV": 4.56, "direct_absorption_at_589_nm_per_μm": 0, "efficiency_of_an_ideal_solar_cell_0.5_μm_thick_by_direct_absorption_percent": 0.8}, "ground_state": {"method": "r²SCAN", "program": "dft", "energy_above_hull_meV_per_atom": 0, "magnetic_order": "none"}, "notes_on_the_results": {"notes": ["Every transition is moved up by 0.77 eV, which makes the least direct gap 3.11 eV, as in HSE06. That is also its band gap.", "The transition across r²SCAN's least direct gap, at Γ, is forbidden or nearly so: its Kane energy 2|p|²/m is under 0.01 eV. The first transition at that point whose mean Kane energy is 1 eV or more lies 1.94 eV higher.", "Direct absorption that is under 1 per μm, but can still matter in a thick piece, begins at the least direct gap of 3.11 eV.", "Some polarisation reaches 1 per μm at 3.59 eV, and at 4.35 eV all of them do, a spread of 0.76 eV. The first polarisation lies along b and the last along c, 90° apart. In between, the strongest absorption falls back to 1.5 per μm, at 3.92 eV.", "Up to 10 eV, the mean ε₂, smoothed, has peaks of 5.6 at 5.5 eV and 6.2 at 8.6 eV.", "Sunlight (AM1.5G) offers 1.3 mA/cm² above the band gap of 3.11 eV, of which a film 500 nm thick on a mirror, with no reflection at its front, absorbs 0.3. With only the radiative loss of a perfect absorber with that gap, a film's efficiency would be 0.8%.", "Spin–orbit coupling, which is left out, narrows the band gap by 0.08 eV, and may move the onsets by as much."]}, "run_times": {"this_property": ["HSE06 single point with band energies (28 atoms, 24 k-points, bands at 4 k-points): 68 s on 16 vCPUs (AMD EPYC).", "r²SCAN single point with independent-particle optics, 2 runs (28 atoms, 48 k-points): 40 s (1 k-point for the optics, 110 empty bands) and 7.9 min (163 empty bands) on 16 vCPUs (AMD EPYC).", "Together these used 2.6 vCPU-hours."]}}